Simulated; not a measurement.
{"formula": "Rb6Au4F", "space_group": "P4/mnc", "property": "Mössbauer parameters", "of": {"nucleus": "197Au"}, "method": {"name": "r²SCAN", "program": "dft", "known_error": "Those of linear gold(I) were 11 to 38% too small, and those of square-planar gold(III) up to 1.9 mm/s off, most of all where the measured one is near zero."}, "notes": ["Spin–orbit coupling is left out, which can move the gradients at and beside Au. In our tests it moved some heavy elements' by next to nothing, and Bi's in Bi₂Se₃ by over half.", "The line was fitted to shifts from −1.47 to +2.45 mm/s, so one outside that range may be further off."], "values": {"sites": {"Au": {"isomer_shift_mm_per_s": null, "quadrupole_splitting_mm_per_s": -1.81, "Vzz_1e21_V_per_m2": -16.2, "asymmetry": 0.56, "Vzz_axis": "at right angles to c (towards a neighbouring Au)"}}}, "structure": {"cell": {"a": 8.788, "c": 10.109}, "sites": [["Rb", "4e", 0, 0, 0.2637], ["Rb", "8h", 0.1411, 0.299, 0], ["Au", "8g", 0.1149, 0.6149, 0.25], ["F", "2a", 0, 0, 0]], "relaxed_in": "r²SCAN", "starting_structure": "a calculated one from the Alexandria database"}, "ground_state": {"method": "r²SCAN", "program": "dft", "energy_above_hull_meV_per_atom": 11, "magnetic_order": "none"}, "notes_on_the_results": {"notes": ["The parameters are for atoms at rest. Velocities are for the γ ray of 77.3 keV. The splitting has the sign of eQVzz, for the ground level's tabulated quadrupole moment Q of +547 mb (Stone, IAEA, INDC(NDS)-0833, 2021).", "At Au the isomer shift comes out as +7.30 mm/s.", "By Löwdin's projections in the DFT code, Au's d orbitals hold 9.93 electrons, and dxy + dx²−y² − (dxz + dyz)/2 − dz² is +0.02, with z along the axis of Vzz. These counts move charge from anions to cations, so they compare only between sites with like neighbours, and to about 0.03 electron. A positive imbalance makes Vzz more positive, but uneven p orbitals, which aren't counted, often outweigh it.", "The isomer shift is against a source in Pt, from the density at the nucleus by a straight line that is fitted to the measured shifts of 12 sites. It misses those by nearly a fifth of their range, so the shift isn't given as a value.", "The remaining notes are on the crystal's structure and ground state.", "The ground state's Fermi level lies about 0.8 eV above a gap of about 1.1 eV, with 2 electrons between them for every 22 atoms."]}, "run_times": {"this_property": ["r²SCAN single point with electric field gradients (22 atoms, 250 k-points): 59 s on 4 vCPUs (Intel Xeon).", "r²SCAN single point with electric field gradients on a coarser k-mesh as a check (22 atoms, 108 k-points): 33 s on 4 vCPUs (Intel Xeon).", "r²SCAN single point (22 atoms, 108 k-points): 14 s on 16 vCPUs (AMD EPYC).", "Together these used 9.9 vCPU-minutes."]}}